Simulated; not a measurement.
{"formula": "Ca2MgAsP", "space_group": "Cmc2_1", "property": "spontaneous polarisation and its reversal", "method": {"name": "r²SCAN, by the Berry phase along a path from a relaxed non-polar structure, at 0 K", "program": "The DFT code, with our own scripts for that structure, the path, the branch and the barrier", "known_error": "In our tests on 22 ferroelectric phases, the polarisation at 0 K was typically 28% from the one measured at finite temperature and usually too high, by half or more in all five with barriers under 5 meV per atom. At worst it was 6.6 times the measured one in SrBi₂Ta₂O₉ and 3.5 times in Sn₂P₂S₆, or 1.9 and 2.3 times other published values, which we took up only after seeing those misses. No measurement tests the barrier or the field."}, "notes": ["The polarisation by this route is the change from the reference, a non-polar structure halfway to the reversed crystal, on the one branch that the Berry phase follows over 7 points of a path from there to the crystal, which are interpolated and not relaxed. It is the charge that this route carries, and one that moves other atoms, or turns whole molecules, can give another size or the opposite sign.", "The reference was relaxed with its symmetry held, and is given with its own axes, origin and order of sites.", "The shifts of the crystal's sites run from the reference to the crystal, and are measured from the mean of the As atoms.", "The reference is the top of the path. Another route could be easier.", "The ideal field comes from the path's steepest slope of the energy against the polarisation, with the whole crystal turning over at once. Real crystals switch at far lower fields, by moving the walls between domains, if they don't break down first.", "Of three far references that were found, DFT was given only the two that a learned potential, PET-OMat, chose after relaxing each itself. No value here is the potential's.", "References were sought only in the crystal's primitive cell. An antipolar order that needs a larger cell wasn't tried, and could lie far lower, even below the crystal.", "Beside a near reference, a far one is taken for the top of the polar well only where a firm path with a low barrier leads to it.", "The remaining notes are on the crystal's structure and ground state.", "The gap in r²SCAN is typically 20 to 30% too narrow, by our tests."], "caution": "Some of these results are doubtful; see the notes after them.", "structure": {"cell": {"a": 4.219, "b": 15.943, "c": 7.286}, "sites": [["Ca", "4a", 0, 0.0388, 0], ["Ca", "4a", 0, 0.2051, 0.35], ["Mg", "4a", 0, 0.4016, 0.1576], ["As", "4a", 0, 0.4375, 0.7951], ["P", "4a", 0, 0.1755, 0.7465]], "relaxed_in": "r²SCAN", "starting_structure": "a calculated one from the Open Quantum Materials Database"}, "values": {"spontaneous_polarisation_μC_per_cm2": null, "switching_barrier_upper_bound_meV_per_atom": 91.1, "polar_well_depth_upper_bound_meV_per_atom": 91.1, "ideal_switching_field_upper_bound_MV_per_cm": 97.2, "polarisation_by_this_route_μC_per_cm2": 11.3, "its_components_along_the_axes_μC_per_cm2": {"c": -11.2}, "quanta_between_branches_μC_per_cm2": {"c": 47.6}, "shifts_along_the_polarisation_Å": {"Ca1": 0.33, "Ca2": -0.4, "Mg": 1.0, "As": 0.0, "P": 0.35}, "reference_band_gap_eV": 0.35, "reference_energy_above_the_crystal_meV_per_atom": 91.1, "reference_structure": {"space_group": "Cmcm", "cell": {"a": 4.383, "b": 16.293, "c": 6.626}, "sites": [["Ca", "4a", 0, 0, 0], ["Ca", "4c", 0, 0.1982, 0.25], ["Mg", "4c", 0, 0.3991, 0.25], ["As", "4c", 0, 0.5665, 0.25], ["P", "4c", 0, 0.8285, 0.25]]}}, "ground_state": {"method": "r²SCAN", "program": "dft", "energy_above_hull_meV_per_atom": 0, "magnetic_order": "none"}, "notes_on_the_results": {"notes": ["The polarisation is given as this route's and not as the crystal's, since the route carries so little charge for its barrier that a field is unlikely to drive it.", "The path has a gap at every point that was calculated.", "The search went on to far references, which take a large shear, or a shift of over 1.2 Å for some atom or 0.56 Å as a root mean square. Their paths' values are printed only for comparison, since a real crystal may well not switch by so long a route.", "A far one, in space group P2/m, lies 66.3 meV per atom above the crystal. Its unrelaxed path's barrier is 274 meV per atom, and it carries 58.9 μC/cm².", "A far one, in space group P4/mbm, lies 264 meV per atom above the crystal. Its unrelaxed path's barrier is 285 meV per atom, and it carries 58.9 μC/cm²."]}, "run_times": {"this_property": ["r²SCAN relaxation, 2 runs (10 atoms): 17 s (48 k-points, 7 steps) and 43 s (40 k-points, 8 steps) on 4 vCPUs.", "r²SCAN relaxation, 5 runs (10 atoms): from 4 s (120 k-points, 3 steps) to 16 s (160 k-points, 2 steps) on 16 vCPUs, summing to 43 s.", "r²SCAN single point, 2 runs (10 atoms): 9 s (162 k-points) and 13 s (144 k-points) on 4 vCPUs.", "r²SCAN single point with band energies, 2 runs (10 atoms): 4 s (135 k-points, bands at 116 k-points) and 8 s (40 k-points, bands at 143 k-points) on 16 vCPUs.", "r²SCAN single point with band energies, 4 runs (10 atoms): from 6 s (80 k-points, bands at 3 k-points) to 31 s (80 k-points, bands at 72 k-points) on 4 vCPUs (AMD EPYC), summing to 55 s.", "r²SCAN single point with Berry-phase polarisation, 18 runs (10 atoms): from 13 s to 44 s (both of those: 6×6×6 k-mesh) on 4 vCPUs, summing to 8.2 min.", "r²SCAN single point with Berry-phase polarisation, 9 runs (10 atoms, 320 k-points): 10 to 30 s each on 16 vCPUs, summing to 3.2 min.", "The learned potential PET-OMat, screening of polarisation-switching paths (10 atoms, 3 paths): 16 s on 4 vCPUs (AMD EPYC).", "Together these used 1.8 vCPU-hours."]}}